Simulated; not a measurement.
{"formula": "ThNBr", "space_group": "P4/nmm", "property": "point defect", "of": {"defect": "N vacancy"}, "method": {"name": "DD-RSH-CAM supercell at one k-point, with the atoms held where r²SCAN+rVV10 left them after a search in PBEsol, and corrected for its size", "program": "VASP 6.6.1, with our DFT code for the band gap and the permittivities, and pydefect 0.10.1 for the correction", "known_error": "Seven anion vacancies' levels were 0.2 eV from measured ones on average."}, "notes": ["Charges from +3 to +1 were calculated, in a supercell of 48 atoms whose images lie 11.2 Å apart. There, at one mean-value k-point, away from Γ, VASP relaxed five defect structures with PBEsol, and then, with r²SCAN+rVV10, the best at each charge that the defect held. A relaxation stops, often at its first step in the second functional, once it is predicted to gain under 4 meV more in the first or 8 meV in the second, and that gain is counted. One that runs out of steps may have up to 50 meV left. The size correction (after Kumagai and Oba) uses a static permittivity of 11 to 25 by axis.", "The remaining notes are on the crystal's structure and ground state.", "The gap in r²SCAN+rVV10 is typically 20 to 30% too narrow, by our tests."], "caution": "Some of these results are doubtful; see the notes after them.", "values": {"host_band_gap_eV": 4.15, "stable_charges": [3, 2, 1, 0], "further_charges_may_be_stable": true, "transition_levels": [{"charges": "+3/+2", "above_valence_band_eV": 1.5, "below_conduction_band_eV": 2.65}, {"charges": "+2/+1", "above_valence_band_eV": 2.33, "below_conduction_band_eV": 1.82}, {"charges": "+1/0", "above_valence_band_eV": null, "below_conduction_band_eV": null}]}, "structure": {"origin_choice": 2, "cell": {"a": 4.093, "c": 7.585}, "sites": [["Th", "2c", 0.25, 0.25, 0.1514], ["N", "2a", 0.75, 0.25, 0], ["Br", "2c", 0.25, 0.25, 0.6334]], "relaxed_in": "r²SCAN+rVV10", "starting_structure": "a calculated one from the Materials Project"}, "ground_state": {"method": "r²SCAN+rVV10", "program": "our DFT code", "energy_above_hull_meV_per_atom": 0, "magnetic_order": "none"}, "notes_on_the_results": {"notes": ["VASP then ran DD-RSH-CAM on three of the defect's structures and on the perfect cell, with the atoms held. Those are the states that were stable in r²SCAN or might become so, and the hybrid hasn't tested any other charge. The valence-band top is the perfect cell's highest level, moved by r²SCAN's step from its k-point to the true top, and the gap of 4.2 eV is DD-RSH-CAM's by our DFT code. These values leave out spin–orbit coupling, which hardly changes the ground state's gap. DD-RSH-CAM's share of exact exchange falls from 100% at short range to 17% at long range, which is the inverse of the crystal's electronic permittivity, and is half way between at 0.4 Å. Where a band edge is made of f levels, DD-RSH-CAM's gap can be far too wide. In our tests of CeO₂ and ThO₂, whose f shells are empty, it is 5.0 and 7.3 eV, where HSE06 gives 3.6 and 6.1.", "As the Fermi level rises through the gap, the defect's charge goes from +3 to +2, then +1, then 0. (+3/+2) lies 1.50 eV above the valence-band top and 2.65 eV below the conduction-band bottom. (+2/+1) lies 2.33 eV above the valence-band top and 1.82 eV below the conduction-band bottom. (+1/0) isn't settled: at a charge of 0, its electron might trap itself in so polar a crystal, and no distortion that would trap it was calculated. It isn't known whether the defect can turn negative.", "Counting from the valence-band top, the study from r²SCAN+rVV10's energies, in HSE06's gap of 3.6 eV, has (+3/+2) at 1.26 eV; (+2/+1) at 2.18 eV; (+1/0) not settled. That puts (+3/+2) 2.37 eV and (+2/+1) 1.45 eV below HSE06's conduction-band bottom.", "At a charge of +3, its 4 nearest Th (at first 2.35 Å away) move about 0.25 Å outwards. At a charge of +2, with one unpaired electron and 82% of the atoms' spin on four Th, its 4 nearest Th (at first 2.35 Å away) move about 0.15 Å outwards. At a charge of +1, its 4 nearest Th (at first 2.35 Å away) move about 0.05 Å outwards.", "Much of the conduction-band bottom lies on Th, whose 5f levels r²SCAN+rVV10 misplaces, so the defect's levels are less sure than usual.", "The remaining notes are on the crystal's structure and ground state.", "The crystal's strongest bonds, judged by their lengths, formed layers before its relaxation, and now form a three-dimensional network."]}, "run_times": {"this_property": ["Our DFT code, r²SCAN DFPT permittivity and Born charges with their ground state (6 atoms, 64 k-points, further k-points of its own for the field's response): 13 s on 4 vCPUs (AMD EPYC).", "Our DFT code, RPA@r²SCAN dielectric matrix at one q-point with its ground state (6 atoms, 4 k-points, 1,141 empty bands, 150 eV screening cutoff): 7 s on 16 vCPUs (AMD EPYC).", "Our DFT code, DD-RSH-CAM single point (6 atoms, 64 k-points): 17 s on 16 vCPUs (AMD EPYC).", "Our DFT code, DD-RSH-CAM's screened stand-in single point with band energies (6 atoms, 64 k-points, bands at 1 k-point): 21 s on 16 vCPUs (AMD EPYC).", "Our DFT code, r²SCAN single point, 2 runs (6 atoms): 5 s (64 k-points) and 7 s (294 k-points) on 4 vCPUs (AMD EPYC).", "Our DFT code, r²SCAN single point with band energies, 2 runs (6 atoms, 64 k-points): 6 s (bands at 10 k-points) and 8 s (bands at 67 k-points) on 4 vCPUs (AMD EPYC).", "Our DFT code, HSE06 single point with band energies (6 atoms, 64 k-points, bands at 1 k-point): 24 s on 16 vCPUs (AMD EPYC).", "Our DFT code, r²SCAN single point with band energies (6 atoms, 144 k-points, bands at 4 k-points): 8 s on 4 vCPUs (AMD EPYC).", "Our DFT code, r²SCAN DFPT Γ-point phonons, permittivity and Born charges with their ground state (6 atoms, 64 k-points, further k-points of its own for the field's response): 33 s on 4 vCPUs (AMD EPYC).", "pydefect, finite-size charge corrections, 11 runs: 2 to 3 s each on 4 vCPUs, summing to 23 s.", "Its runs, timed or not, include those on the perfect crystal, and the semilocal search for the defect's structures."]}}